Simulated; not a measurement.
{"formula": "Bi2MgO5", "space_group": "P2_1/c", "property": "refractive index and optical absorption", "method": {"name": "r²SCAN by independent particles, moved to HSE06's gap, without excitons, local fields, phonons or spin–orbit coupling", "program": "dft", "known_error": "In our tests on 54 crystals with direct gaps over 1.2 eV, it missed the refractive index measured below the gap by 3% on average, while Abbe numbers were about a quarter too high, and absorption near the edge was often only half the measured."}, "notes": ["If p, d or f levels of Bi form a band edge, spin–orbit coupling mixes them, which can brighten a weak or forbidden transition, though not one that parity forbids.", "The onsets share the error of HSE06's gap. In our tests on 150 semiconductors to which it gave 1 to 4 eV, HSE06 missed the measured gap by 0.3 eV on average, and was up to about 1 eV too narrow in ionic ones.", "Coordinates of k are in the reciprocal axes of the conventional cell.", "The remaining notes are on the crystal's structure and ground state.", "The gap in r²SCAN is typically 20 to 30% too narrow, by our tests."], "caution": "The crystal's structure or ground state is in some doubt; see the notes after the results.", "structure": {"cell": {"a": 5.355, "b": 11.277, "c": 8.261, "beta": 110.1}, "sites": [["Bi", "4e", 0.0388, 0.1382, 0.1122], ["Bi", "4e", 0.2299, 0.5864, 0.9639], ["Mg", "4e", 0.4158, 0.0936, 0.8558], ["O", "4e", -0.0151, 0.5795, 0.1239], ["O", "4e", 0.0473, 0.1652, 0.745], ["O", "4e", 0.253, -0.0108, 0.9885], ["O", "4e", 0.3524, 0.7414, 0.5371], ["O", "4e", 0.4906, 0.5181, 0.8388]], "relaxed_in": "r²SCAN", "starting_structure": "a calculated one from the Alexandria database"}, "values": {"refractive_index_at_long_wavelengths": 2.23, "electronic_permittivity": 4.98, "refractive_index_at_589_nm": 2.5, "refractive_index_at_589_nm_by_polarisation": {"nearly perpendicular to the bc plane": 2.29, "at 3° from c": 2.53, "along b": 2.67}, "birefringence_at_long_wavelengths": 0.204, "birefringence_at_589_nm": 0.38, "abbe_number": null, "onset_of_direct_absorption_at_1_per_μm_eV": 2.28, "onset_above_band_gap_eV": 0.22, "onset_of_direct_absorption_at_10_per_μm_eV": 2.45, "direct_absorption_at_589_nm_per_μm": 0, "efficiency_of_an_ideal_solar_cell_0.5_μm_thick_by_direct_absorption_percent": 14.9}, "ground_state": {"method": "r²SCAN", "program": "dft", "energy_above_hull_meV_per_atom": 97, "magnetic_order": "none"}, "notes_on_the_results": {"notes": ["Every transition is moved up by 0.76 eV, which makes the least direct gap 2.25 eV, as in HSE06. The band gap in HSE06 is 2.06 eV, and without phonons nothing is absorbed between the two.", "The transition across r²SCAN's least direct gap, at the zone-boundary point k = (0, 0.5, 0.5), is forbidden or nearly so: its Kane energy 2|p|²/m is under 0.01 eV. The first transition at that point whose mean Kane energy is 1 eV or more lies 0.27 eV higher.", "The polarisations' onsets lie close together: their spread, from where one reaches 1 per μm to where all do, is 0.07 eV.", "Up to 9 eV, the mean ε₂, smoothed by 0.1 eV, has peaks of 3.0 at 2.6 eV, 2.6 at 3.4 eV and 6.9 at 6.7 eV.", "The mean index rises by 0.1744 from 656 to 486 nm, for an Abbe number of 8.6, which doesn't count, since the crystal absorbs at or near those wavelengths.", "Sunlight (AM1.5G) offers 13.3 mA/cm² above the band gap of 2.06 eV, of which a film 500 nm thick on a mirror, with no reflection at its front, absorbs 9.3 by direct transitions. With only the radiative loss of a perfect absorber with that gap, a film's efficiency would be 14.9%.", "The remaining notes are on the crystal's structure and ground state.", "Another structure of this formula, one from the Materials Project in space group Pbca, lies 63 meV per atom below the crystal."]}, "run_times": {"this_property": ["HSE06 single point with band energies (32 atoms, 40 k-points, bands at 4 k-points): 35 s on 32 vCPUs (AMD EPYC).", "r²SCAN single point with independent-particle optics (32 atoms, 40 k-points, 239 bands, k·p interpolation between the k-points): 59 s on 16 vCPUs (AMD EPYC).", "r²SCAN single point with independent-particle optics (32 atoms, 40 k-points, 1 k-point for the optics, 42 empty bands): 19 s on 16 vCPUs (AMD EPYC).", "Together these used 39 vCPU-minutes."]}}